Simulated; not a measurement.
{"formula": "Ag2GaAlO4", "space_group": "P-3m1", "property": "point defect", "of": {"defect": "interstitial H"}, "method": {"name": "r²SCAN supercell at one k-point, searched from several starting structures in PBEsol, corrected for its size, and set against HSE06's band edges", "program": "VASP 6.6.1, with our DFT code for the band edges and the permittivity, and pydefect 0.10.1 for the correction", "known_error": "Hydrogen's levels were 0.07 eV from measured ones on average in eight semiconductors; formation energies were 0.5 eV off for Schottky and Frenkel pairs, nearly all in halides, and a like calculation of neutral oxygen vacancies was 0.8 eV off."}, "notes": ["Charges from +1 to −1 were calculated, in a supercell of 96 atoms whose images lie 10.2 Å apart. There, at one mean-value k-point, away from Γ, VASP relaxed 13 defect structures with PBEsol, and then, with r²SCAN, the best at each charge that the defect held. A relaxation stops, often at its first step in the second functional, once it is predicted to gain under 4 meV more in the first or 8 meV in the second, and that gain is counted. One that runs out of steps may have up to 50 meV left. The size correction (after Kumagai and Oba) uses a static permittivity of 8.2 to 11.4 by axis.", "Steam and hydrogen's other gaseous compounds are counted only as solids at 0 K, so in a crystal that hydrogen reduces easily the true formation energy is higher.", "Only its likeliest places were calculated, so a lower one may have been missed. Only the nearest neighbours are listed, so longer bonds may be left out. HSE06 often makes so wide a gap too narrow, by a few tenths of an eV or, in the widest, by over 2 eV, so levels may lie further from one edge or both than is given, and one just inside the true gap may be missed. The edges' error also passes into the formation energies of charged states, and of those with a shallow or localised carrier.", "The remaining notes are on the crystal's structure and ground state.", "r²SCAN puts Cu's and Ag's filled d levels too high, so such a compound's gap is typically 0.8 to 1.5 eV too narrow, and can close."], "values": {"host_band_gap_eV": 2.42, "stable_charges": [1, -1], "further_charges_may_be_stable": true, "transition_levels": [{"charges": "+1/-1", "above_valence_band_eV": 2.3, "below_conduction_band_eV": 0.12}], "formation_energy_with_fermi_level_at_valence_band_top_eV": {"+1": 0.49, "0": 2.85, "-1": 5.1}, "formation_energy_with_fermi_level_in_mid_gap_eV": 1.7, "growth_for_these_energies": {"chemical_potentials_from_elements_at_0_K_eV": {"H": -1.26}, "in_equilibrium_with": ["the phases into which the crystal would decompose, in its place", "elemental Ag", "solid AgAlO₂ from the Materials Project", "solid Al₂O₃ from the Materials Project", "solid AlO(OH) from the Materials Project"]}, "capture_of_a_carrier": {"charge_before": -1, "captures": "hole", "zero_phonon_line_eV": 2.25, "relaxation_energy_eV": 0.35, "mean_phonon_energy_meV": 72, "huang_rhys_factor": 4.8, "classical_barrier_to_nonradiative_capture_eV": 2.59, "emission_peak_if_radiative_eV": 1.9, "emission_width_at_300_K_eV": 0.4}}, "structure": {"cell": {"a": 2.931, "c": 12.349}, "sites": [["Ag", "2d", "1/3", "2/3", 0.253], ["Ga", "1a", 0, 0, 0], ["Al", "1b", 0, 0, 0.5], ["O", "2d", "1/3", "2/3", 0.0827], ["O", "2d", "1/3", "2/3", 0.4238]], "relaxed_in": "r²SCAN", "starting_structure": "a calculated one from the Open Quantum Materials Database"}, "ground_state": {"method": "r²SCAN", "program": "our DFT code", "energy_above_hull_meV_per_atom": 8, "magnetic_order": "none"}, "notes_on_the_results": {"notes": ["Aligned by the mean electrostatic potential, HSE06's valence-band top lies 0.69 eV below r²SCAN's, and its conduction-band bottom 0.24 eV above r²SCAN's, whose gap is 1.49 eV with the supercell's settings. Unless it is said below, a deep level stays put while those edges move, so its depth changes by that edge's shift.", "The level (+1/−1) takes more than one electron at once, but there the charge 0 lies 0.06 eV higher, so near that a negative U isn't shown.", "At a charge of +1, it has 1 O at 0.99 Å. At a charge of −1, it has 3 Ag at 1.82 Å.", "By these energies the crystal can't form from O₂ at 1000 K and 1 bar (−1.10 eV for O), so, of the growths that its competing phases allow, the one that needs the least of that gas is taken, whether or not it is the best. These energies put the crystal 8 meV per atom above its competing phases of other formulas, which is within the functional's error, so it is taken as level with them, which narrows the chemical potentials' range or fixes them. From H₂ gas at 1000 K and 1 bar, whatever else that would form, H⁺ costs −0.06 eV with the Fermi level at the valence-band top.", "At a charge of −1 the defect can capture a hole from the valence-band top, which frees 2.25 eV. The atoms then move, by 0.9 amu^½ Å in mass-weighted distance, and give 0.35 eV to phonons, so the emission peaks at 1.90 eV. Of that relaxation, 0.16 eV is the correction for the cell's size, mostly for the ions' polarisation beyond it. The motion and its forces are only those within the cell. By the forces that set off that motion, the phonons' mean energy is 72 meV, and so the Huang–Rhys factor is 4.8. That makes the band 0.37 eV wide at half its height in the cold, and 0.40 eV at 300 K. The two states' parabolas cross 2.6 eV up, which is the classical barrier to capture without light. Any error in HSE06's gap passes into these energies. This capture is at the level (0/−1), 2.25 eV above the valence-band top and 0.18 eV below the conduction-band bottom. That isn't among the levels above, since the state at a charge of 0 misses being stable by 0.06 eV where it comes nearest. In that state, with one unpaired electron and 60% of the atoms' spin on three Ag and one H, it has 3 Ag at 1.79 Å. Stiff modes rule the phonons' mean energy, so the Huang–Rhys factor is a lower bound. In our tests in GaN, this method's emission peaks were 0.15 to 0.9 eV too low."]}, "run_times": {"this_property": ["Our DFT code, r²SCAN single point (8 atoms, 128 k-points): 5 s on 4 vCPUs (AMD EPYC).", "Our DFT code, HSE06 single point with band energies (8 atoms, 225 k-points, bands at 3 k-points): 62 s on 16 vCPUs (AMD EPYC).", "Our DFT code, r²SCAN single point with band energies (8 atoms, 225 k-points, bands at 4 k-points): 7 s on 4 vCPUs (AMD EPYC).", "Our DFT code, r²SCAN DFPT Γ-point phonons, permittivity and Born charges with their ground state (8 atoms, 225 k-points, further k-points of its own for the field's response): 18 s on 16 vCPUs (AMD EPYC).", "pydefect, finite-size charge corrections, 14 runs: 2 to 3 s each on 4 vCPUs (AMD EPYC), summing to 35 s.", "Its runs, timed or not, include those on the perfect crystal, and any on an element, but not those behind its hull of competing phases."]}}